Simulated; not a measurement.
{"property": "hyperfine couplings of a paramagnetic defect, as ESR and ENDOR would see them", "host": "orthorhombic Si₂N₂O", "formula": "Si2N2O", "defect": "a vacancy of Si", "symbol": "v_Si", "charge": -1, "spin_S": "1/2", "method": "Every coupling is calculated by DFT, and not measured, in the plane-wave PAW program VASP 6.6.1 (a patched build), with the tensors as in Szász, Hornos, Marsman and Gali (Phys. Rev. B 88, 075202). Each is under its method's name: the screened hybrid HSE06; DD-PBE0, an unscreened hybrid with a share of 1/ε∞ = 0.311 of exact exchange (with ε∞ from r²SCAN in our DFT code); the meta-GGA r²SCAN; or the GGA PBEsol. With less exact exchange a trapped carrier tends to spread further. The cell has 160 sites, on r²SCAN's lattice from our DFT code, with the Γ point alone, a cutoff of 400 eV and the PAW files N, O and Si_GW. The starting structure and the spin came from an earlier search over sites, shapes and spins, in r²SCAN and HSE06 in our DFT code. HSE06 relaxed it at that spin, aiming at forces under 0.05 eV/Å. Each method was then made self-consistent at that one structure and spin, from HSE06's orbitals. The contact term includes VASP's perturbative term for the core's polarisation at N and O, which VASP finds with a GGA's potential in every method. It leaves out the frozen core's polarisation at Si. The calculation is scalar-relativistic, with no spin–orbit coupling, and so has no g shift and no orbital term. It has no vibrations either. Nuclear spins, moments and abundances are from EasySpin's table, after Stone (IAEA INDC(NDS)-0658 and 0650).", "lab_check": "For nuclei other than transition-metal guests' own, the method passed its check against 73 measured couplings of 45 centres: HSE06's median error in a coupling's size was 7%, with 65 within 30%. DD-PBE0's was 7%, r²SCAN's 10% and PBEsol's 19%. HSE06's median error in 16 measured quadrupole couplings' sizes was 8%, and 58 of 71 centres had the point group of their source's model. Signs weren't checked, and many of the measured values were read from abstracts or from others' tables. Another 8 measured centres have no finished calculation.", "known_error": "In tests in HSE06 on a few centres, the largest coupling of the atom with the most spin changed by up to 7% in a cell twice as large (5 centres, in SiC, AlN, Si₃N₄ and HfO₂), by up to 3% with a higher cutoff and finer grids (9 centres), and by under 1% when relaxed further (10). In the first two of those tests, weaker couplings changed by up to 11% and 6%. All of those were at the Γ point. For five more centres in smaller cells of InGaZnO₄, In₂O₃ and ZnO, three of them at a mean-value point, the higher cutoff and finer grids changed none by over 4%. In narrower gaps the spin reaches further, and the errors are larger: for Se⁺ in Si, in PBEsol, 512 sites on a mesh changed the nearest Si's coupling by about 20%, and a weaker one by over a factor of two. Each PAW file was tested on a few small radicals or free ions, against all-electron X2C in PySCF in the same functional, with the coupling's operator by our own code. Each isotope below has VASP's error in a for the worst test with s-like spin, and for the worst with pure p or d spin, whose a comes from polarisation alone, where there was such a test. Those errors are percentages of the all-electron HSE06 value, and a positive one lies on the side away from zero. With p or d spin, much of r²SCAN's and PBEsol's difference from HSE06 in a is this error in the core's treatment, so b and the atoms' spins compare the functionals more fairly. The field gradients weren't tested in that way. Quadrupole couplings of B, Zn, Ga, Ge and In may be somewhat off. Searching 61 defects again, with three times the random moves, found a lower state at 7 of their 183 stable charges (4%).", "definitions": "Couplings are for H = S·A·I, with the state's whole spin S, and include the sign of the isotope's magnetic moment. The isotropic part a is the contact term. The axial part b is half of the dipolar principal value of largest size, so an axial tensor has a + 2b along its axis and a − b across it. At g = 2, 28.0 MHz splits a line by 1 mT. Vzz is the electric field gradient's principal value of largest size, and η is |Vxx − Vyy|/|Vzz|. In the methods other than HSE06, b and Vzz are from the principal values whose axes lie nearest to HSE06's. An atom's spin is the net spin, in electrons, of all the space that is nearer to it than to any other atom, so a vacancy's is shared among its neighbours. The parts by angular momentum are those within its PAW sphere, which misses much of a diffuse orbital and can take in some of a neighbour's. Places are in Å from the defect's middle. They and the axes are in the Cartesian frame of the primitive cell below. A small v is a vacancy.", "notes": ["In the search this charge was never the lowest, at any Fermi level in the gap, so it would be seen only out of equilibrium, as after light or irradiation."], "structure_in_HSE06": {"in_words": "One Si lies between the sites, with 2 O at 1.66 to 1.81 Å and 3 N at 1.81 to 2.01 Å. A 4-fold site of Si is empty, 1.40 Å from the Si. A 4-fold site of Si is empty, 1.81 Å from the Si. The two empty sites are 2.94 Å apart. Of the host's other atoms, these have drawn together: N–N from 2.79 to 1.54 Å. A host's atom between the sites, with an empty site beside it, has sometimes just swung aside, with its bonds whole.", "atoms_as_element_x_y_z_spin": ["Si 0.26 -0.36 0.07 0.00", "N -0.56 0.49 -1.30 0.00", "O 1.24 0.94 0.84 0.01", "N -0.58 -0.21 -2.67 0.00", "O 1.56 -1.07 -0.70 0.00", "N -0.96 -1.91 -0.35 0.00", "N -0.41 -0.70 1.75 0.00", "N -1.31 2.22 1.92 0.85"]}, "spin_on_all_atoms_by_element": {"HSE06": {"N": 0.89, "O": 0.09, "Si": 0.01}, "DD-PBE0": {"N": 0.9, "O": 0.09, "Si": 0.01}, "r²SCAN": {"N": 0.89, "O": 0.11, "Si": 0.01}, "PBEsol": {"N": 0.85, "O": 0.13, "Si": 0.02}}, "isotopes": {"²⁹Si": {"I": "1/2", "γ/2π_MHz/T": -8.465, "natural_abundance_percent": 4.6832, "tests_on_radicals": {"with s-like spin": {"all_electron_a_in_HSE06_MHz": -416, "VASP's_error_percent": {"HSE06": 1, "r²SCAN": -5, "PBEsol": 2}}, "with pure p spin": {"all_electron_a_in_HSE06_MHz": -145, "VASP's_error_percent": {"HSE06": 3, "r²SCAN": -15, "PBEsol": 8}}, "VASP's_error_in_b_in_HSE06_percent": -1}}, "¹⁴N": {"I": "1", "γ/2π_MHz/T": 3.078, "Q_barn": 0.02044, "natural_abundance_percent": 99.632, "tests_on_radicals": {"with s-like spin": {"all_electron_a_in_HSE06_MHz": 127, "VASP's_error_percent": {"HSE06": 2, "r²SCAN": 13, "PBEsol": 5}}, "with pure p spin": {"all_electron_a_in_HSE06_MHz": 26.2, "VASP's_error_percent": {"HSE06": 6, "r²SCAN": 67, "PBEsol": 22}}, "VASP's_error_in_b_in_HSE06_percent": 3}}, "¹⁷O": {"I": "5/2", "γ/2π_MHz/T": -5.774, "Q_barn": -0.0256, "natural_abundance_percent": 0.038, "tests_on_radicals": {"with s-like spin": {"all_electron_a_in_HSE06_MHz": -275, "VASP's_error_percent": {"HSE06": 3, "r²SCAN": 15, "PBEsol": 6}}, "with pure p spin": {"all_electron_a_in_HSE06_MHz": -58.8, "VASP's_error_percent": {"HSE06": 5, "r²SCAN": 69, "PBEsol": 19}}, "VASP's_error_in_b_in_HSE06_percent": 2}}}, "about_the_shells": "No symmetry was imposed on the runs. The approximate point group has those of the crystal's operations that keep the nearby atoms within 0.07 Å (0.2 Å in a flexible network, if its bonds match), and the main spins and their couplings within 15%, in HSE06 or on a mesh if one was run. Spins and tensors are averaged over it, since the supercell and its k-point often have less symmetry than the defect. Where they split like nuclei by more than that, the group found is too low. A shell is the nuclei of one element that lie about as far from the defect's middle and whose principal values match within about 5% of the largest, by symmetry or by chance. Its values are their mean, and its place, neighbours and axis are those of one of them. Only the defect's own atoms, those with the most spin and the most strongly coupled are given, and none that lies nearly as close to the defect's image in the next cell. The values are for one frozen structure, whose spin can be gathered on fewer atoms than ESR finds. A real centre that hops or tunnels between like distortions shows their average, and one on another of the host's sites may differ.", "approximate_point_group": "C1", "shells": [{"nucleus": "²⁹Si", "count": 1, "role": "the defect's own", "place_Å": "0.26 -0.36 0.07", "from_the_nearest_atom_with_the_most_spin_Å": 3.55, "neighbours": "2 O at 1.66 to 1.81 Å and 3 N at 1.81 to 2.01 Å", "spin_on_each_atom": {"HSE06": 0.0, "DD-PBE0": 0.0, "r²SCAN": 0.0, "PBEsol": 0.0}, "isotropic_a_MHz": {"HSE06": 0.35, "DD-PBE0": 0.32, "r²SCAN": 0.57, "PBEsol": 2.43}, "axial_b_MHz": {"HSE06": -0.31, "DD-PBE0": -0.31, "r²SCAN": -0.3, "PBEsol": -0.23}, "principal_values_in_HSE06_MHz": [0.71, 0.62, -0.26], "axis_of_b_in_HSE06": "-0.41 0.73 0.54"}, {"nucleus": "¹⁴N", "count": 1, "role": "the one with the most spin in HSE06", "place_Å": "-1.31 2.22 1.92", "neighbours": "2 Si at 1.71 Å", "spin_on_each_atom": {"HSE06": 0.854, "DD-PBE0": 0.867, "r²SCAN": 0.829, "PBEsol": 0.697}, "spin_in_its_sphere_in_HSE06": {"s": 0.02, "p": 0.538}, "isotropic_a_MHz": {"HSE06": 26.9, "DD-PBE0": 28.0, "r²SCAN": 51.7, "PBEsol": 20.9}, "core's_part_of_a_in_HSE06_MHz": -38.6, "axial_b_MHz": {"HSE06": 39.2, "DD-PBE0": 39.7, "r²SCAN": 38.7, "PBEsol": 31.7}, "principal_values_in_HSE06_MHz": [105, -12.7, -12.0], "axis_of_b_in_HSE06": "0.99 -0.11 -0.06", "quadrupole_coupling_eQVzz/h_MHz": {"HSE06": 5.43, "DD-PBE0": 5.5, "r²SCAN": 5.25, "PBEsol": 4.15}, "η_in_HSE06": 0.45}, {"nucleus": "²⁹Si", "count": 1, "place_Å": "-1.47 2.10 3.62", "from_the_nearest_atom_with_the_most_spin_Å": 1.71, "neighbours": "1 O at 1.63 Å and 3 N at 1.71 to 1.74 Å", "spin_on_each_atom": {"HSE06": 0.009, "DD-PBE0": 0.009, "r²SCAN": 0.004, "PBEsol": 0.008}, "spin_in_its_sphere_in_HSE06": {"s": -0.003, "p": -0.007, "d": 0.009}, "isotropic_a_MHz": {"HSE06": 30.9, "DD-PBE0": 32.0, "r²SCAN": 32.5, "PBEsol": 23.9}, "axial_b_MHz": {"HSE06": -1.16, "DD-PBE0": -1.16, "r²SCAN": -1.17, "PBEsol": -1.34}, "principal_values_in_HSE06_MHz": [32.3, 31.8, 28.6], "axis_of_b_in_HSE06": "0.59 -0.27 0.76"}, {"nucleus": "²⁹Si", "count": 1, "place_Å": "-1.43 3.73 1.12", "from_the_nearest_atom_with_the_most_spin_Å": 1.71, "neighbours": "1 O at 1.63 Å and 3 N at 1.71 to 1.74 Å", "spin_on_each_atom": {"HSE06": 0.004, "DD-PBE0": 0.005, "r²SCAN": 0.0, "PBEsol": 0.003}, "spin_in_its_sphere_in_HSE06": {"s": -0.004, "p": -0.007, "d": 0.007}, "isotropic_a_MHz": {"HSE06": 31.1, "DD-PBE0": 32.1, "r²SCAN": 32.4, "PBEsol": 25.7}, "axial_b_MHz": {"HSE06": -0.81, "DD-PBE0": -0.81, "r²SCAN": -0.75, "PBEsol": -0.97}, "principal_values_in_HSE06_MHz": [32.1, 31.8, 29.5], "axis_of_b_in_HSE06": "0.56 0.75 -0.35"}, {"nucleus": "¹⁷O", "count": 1, "place_Å": "-3.01 4.08 1.32", "from_the_nearest_atom_with_the_most_spin_Å": 2.59, "neighbours": "2 Si at 1.63 Å", "spin_on_each_atom": {"HSE06": 0.044, "DD-PBE0": 0.041, "r²SCAN": 0.051, "PBEsol": 0.057}, "spin_in_its_sphere_in_HSE06": {"s": 0.001, "p": 0.038}, "isotropic_a_MHz": {"HSE06": -9.66, "DD-PBE0": -10.6, "r²SCAN": -11.2, "PBEsol": -4.96}, "core's_part_of_a_in_HSE06_MHz": 6.54, "axial_b_MHz": {"HSE06": -8.24, "DD-PBE0": -7.77, "r²SCAN": -9.42, "PBEsol": -9.87}, "principal_values_in_HSE06_MHz": [-26.1, -1.45, -1.39], "axis_of_b_in_HSE06": "-0.37 0.86 -0.34", "quadrupole_coupling_eQVzz/h_MHz": {"HSE06": -5.27, "DD-PBE0": -5.33, "r²SCAN": -4.96, "PBEsol": -4.84}, "η_in_HSE06": 0.18}, {"nucleus": "¹⁷O", "count": 1, "place_Å": "-3.05 1.79 3.87", "from_the_nearest_atom_with_the_most_spin_Å": 2.64, "neighbours": "2 Si at 1.62 to 1.63 Å", "spin_on_each_atom": {"HSE06": 0.034, "DD-PBE0": 0.032, "r²SCAN": 0.039, "PBEsol": 0.043}, "spin_in_its_sphere_in_HSE06": {"s": 0.001, "p": 0.029}, "isotropic_a_MHz": {"HSE06": -6.48, "DD-PBE0": -7.2, "r²SCAN": -7.46, "PBEsol": -2.84}, "core's_part_of_a_in_HSE06_MHz": 5.06, "axial_b_MHz": {"HSE06": -6.46, "DD-PBE0": -6.11, "r²SCAN": -7.38, "PBEsol": -7.57}, "principal_values_in_HSE06_MHz": [-19.4, -0.06, 0.02], "axis_of_b_in_HSE06": "-0.37 -0.27 0.89", "quadrupole_coupling_eQVzz/h_MHz": {"HSE06": -5.23, "DD-PBE0": -5.29, "r²SCAN": -4.94, "PBEsol": -4.83}, "η_in_HSE06": 0.25}, {"nucleus": "¹⁷O", "count": 1, "place_Å": "1.24 0.94 0.84", "from_the_nearest_atom_with_the_most_spin_Å": 3.05, "neighbours": "2 Si at 1.63 to 1.81 Å", "spin_on_each_atom": {"HSE06": 0.012, "DD-PBE0": 0.011, "r²SCAN": 0.016, "PBEsol": 0.018}, "spin_in_its_sphere_in_HSE06": {"s": 0.001, "p": 0.009}, "isotropic_a_MHz": {"HSE06": -6.59, "DD-PBE0": -6.46, "r²SCAN": -8.74, "PBEsol": -8.94}, "core's_part_of_a_in_HSE06_MHz": 1.47, "axial_b_MHz": {"HSE06": -2.12, "DD-PBE0": -1.93, "r²SCAN": -2.83, "PBEsol": -2.86}, "principal_values_in_HSE06_MHz": [-10.8, -4.48, -4.45], "axis_of_b_in_HSE06": "0.64 -0.59 -0.49", "quadrupole_coupling_eQVzz/h_MHz": {"HSE06": -6.17, "DD-PBE0": -6.21, "r²SCAN": -5.98, "PBEsol": -5.86}, "η_in_HSE06": 0.47}, {"nucleus": "²⁹Si", "count": 1, "place_Å": "-4.60 3.75 1.16", "from_the_nearest_atom_with_the_most_spin_Å": 3.7, "neighbours": "1 O at 1.63 Å and 3 N at 1.72 to 1.73 Å", "spin_on_each_atom": {"HSE06": 0.001, "DD-PBE0": 0.001, "r²SCAN": 0.001, "PBEsol": 0.001}, "spin_in_its_sphere_in_HSE06": {"d": 0.001}, "isotropic_a_MHz": {"HSE06": 1.59, "DD-PBE0": 1.55, "r²SCAN": 2.03, "PBEsol": 1.84}, "axial_b_MHz": {"HSE06": 0.23, "DD-PBE0": 0.23, "r²SCAN": 0.24, "PBEsol": 0.23}, "principal_values_in_HSE06_MHz": [2.06, 1.59, 1.13]}], "agreement_between_methods": {"about": "Each is against HSE06. The overlap is 1 − Σ|s − s′|/Σ(|s| + |s′|) over all atoms, and is 1 where their spins are the same. The counts and the mean are over the shells above that have a principal value of 5 MHz or more in HSE06, and the mean is of the changes' sizes, in the principal value whose axis lies nearest to that of HSE06's largest.", "DD-PBE0": {"overlap_of_the_atoms'_spins": 0.99, "shells_with_the_same_sign_of_a": "6 of 6", "same_strongest_shell": true, "mean_change_in_the_largest_principal_value_percent": 2}, "r²SCAN": {"overlap_of_the_atoms'_spins": 0.97, "shells_with_the_same_sign_of_a": "6 of 6", "same_strongest_shell": true, "mean_change_in_the_largest_principal_value_percent": 15}, "PBEsol": {"overlap_of_the_atoms'_spins": 0.84, "shells_with_the_same_sign_of_a": "6 of 6", "same_strongest_shell": true, "mean_change_in_the_largest_principal_value_percent": 18}}, "host_crystal": {"space_group": "Cmc2_1", "primitive_cell_Å": ["0.0000 0.0000 4.8559", "4.4423 2.7505 0.0000", "-4.4423 2.7505 0.0000"], "supercell_matrix": [[-2, 2, 1], [-2, -2, -1], [0, -2, 1]], "nearest_image_Å": 13.5}, "run_times": ["a rough start in PBEsol or PBEsol+U, an HSE06 relaxation, and the couplings in HSE06 and then in the three other methods, in VASP (159 atoms): 5,241 s on 16 vCPUs (AMD EPYC)."]}